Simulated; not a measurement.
{"formula": "CuNi(SO4)2", "space_group": "P2_1/c", "property": "electric field gradients and quadrupole couplings", "method": {"name": "r²SCAN+U (U = 3 eV on Cu and 2.4 eV on Ni)", "program": "our DFT code", "known_error": "In our tests on 74 crystals, none a known magnet or with a U, 83 quadrupole couplings lay typically 10% from the measured ones, but small ones can be far off, and in four salts with nearly degenerate d orbitals Fe's Mössbauer splittings were mostly 1.6 to 3 times too large."}, "notes": ["The gradients are for atoms at rest. Vzz is the tensor's principal value of largest size. A coupling is the size of eQVzz/h, for the isotope's tabulated quadrupole moment Q (Stone, IAEA, INDC(NDS)-0833, 2021). A site's number counts its element's sites in the structure's order.", "The gradient at Ni is less sure than the known error says. In our repeats of gradients over 0.3 × 10²¹ V/m² that passed our other checks, our DFT code's and VASP's sizes differed by over a quarter at 17 of 48 sites of Ni and 12 of 44 of Ir, against 4% of all others.", "The gradients are those of the magnetic state, whose order, uneven filling of the orbitals or slight distortion can give a site a gradient or an asymmetry that the structure's symmetry forbids. Where it makes a site's atoms differ, the largest is given. An NQR line leaves out the hyperfine field of that order, which would split it.", "The remaining notes are on the crystal's structure and ground state.", "In our tests on ten oxides and oxychlorides of divalent Cu, the gap in r²SCAN with a U missed measured ones by 0.4 eV on average, and was from 1.0 too narrow to 0.4 too wide.", "r²SCAN+U can choose the wrong magnetic order, or give one to a crystal that really has none.", "Where Cu is beyond divalent, the gap and the moments can be false: r²SCAN with a U gave both to LaCuO₃, whose films are paramagnetic metals (Wang et al., arXiv:2504.07369, 2025)."], "caution": "Some of these results are doubtful; see the notes after them.", "structure": {"cell": {"a": 4.821, "b": 8.432, "c": 7.878, "beta": 122.42}, "sites": [["Cu", "2a", 0, 0, 0], ["Ni", "2d", 0.5, 0, 0.5], ["S", "4e", 0.1924, 0.1819, 0.7276], ["O", "4e", 0.1218, 0.6371, 0.951], ["O", "4e", 0.1906, 0.1385, 0.2446], ["O", "4e", 0.244, 0.1194, 0.9167], ["O", "4e", 0.4705, 0.1328, 0.7118]], "relaxed_in": "r²SCAN+U (U = 3 eV on Cu and 2.4 eV on Ni)", "starting_structure": "a guess, made by putting other elements into another crystal's structure, and relaxing or resizing it with learned potentials"}, "values": {"sites": {"Cu": {"Vzz_1e21_V_per_m2": -17.1, "asymmetry": 0.06, "Vzz_axis": "at 85° to its shortest bond (to O)", "isotope": "63Cu", "quadrupole_coupling_size_MHz": 91.1, "highest_NQR_line_MHz": 45.6}, "Ni": {"Vzz_1e21_V_per_m2": -2.7, "asymmetry": 0.52, "isotope": "61Ni", "quadrupole_coupling_size_MHz": 10.6, "highest_NQR_line_MHz": 5.53}, "S": {"Vzz_1e21_V_per_m2": -1.69, "asymmetry": 0.86, "isotope": "33S", "quadrupole_coupling_size_MHz": 2.83, "highest_NQR_line_MHz": 1.58}, "O1": {"Vzz_1e21_V_per_m2": 14.0, "asymmetry": 0.28, "isotope": "17O", "quadrupole_coupling_size_MHz": 8.65, "highest_NQR_line_MHz": 2.56}, "O2": {"Vzz_1e21_V_per_m2": 14.2, "asymmetry": 0.66, "isotope": "17O", "quadrupole_coupling_size_MHz": 8.81, "highest_NQR_line_MHz": 2.47}, "O3": {"Vzz_1e21_V_per_m2": 14.6, "asymmetry": 0.3, "isotope": "17O", "quadrupole_coupling_size_MHz": 9.05, "highest_NQR_line_MHz": 2.67}, "O4": {"Vzz_1e21_V_per_m2": 14.3, "asymmetry": 0.24, "isotope": "17O", "quadrupole_coupling_size_MHz": 8.82, "highest_NQR_line_MHz": 2.62}}}, "ground_state": {"method": "r²SCAN+U", "program": "our DFT code", "energy_above_hull_meV_per_atom": 0, "magnetic_order": "antiferromagnetic"}, "notes_on_the_results": {"notes": ["Among the atoms of Cu, Vzz lies along 2 different directions.", "By Löwdin's projections, Cu's d orbitals hold 9.22 electrons, and dxy + dx²−y² − (dxz + dyz)/2 − dz² is −0.71, with z along the axis of Vzz. These counts move charge from anions to cations, so they compare only between sites with like neighbours, and to about 0.03 electron. A positive imbalance makes Vzz more positive, but uneven p orbitals, which aren't counted, often outweigh it.", "Where the asymmetry is near 1, Vzz's sign and axis say little.", "The remaining notes are on the crystal's structure and ground state.", "The electrons with a U may settle in several states, and this is the lowest that a search found in this cell."]}, "run_times": {"this_property": ["Our DFT code, r²SCAN+U single point with electric field gradients (24 atoms, 144 k-points, spin-polarised): 1.9 min on 16 vCPUs (AMD EPYC).", "Our DFT code, r²SCAN+U single point (24 atoms, 144 k-points, spin-polarised): 64 s on 16 vCPUs (AMD EPYC).", "Together these used 48 vCPU-minutes."]}}